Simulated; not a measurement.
{"material": "amorphous Al₀.₆Ga₀.₄O₁.₅ on SiGe₃", "family": "amorphous insulators on silicon, germanium and other cubic channels", "design": {"channel": "SiGe3", "host": "Al", "guest": "Ga", "share": 0.4, "nitrogen": 0}, "what": "one periodic stack of amorphous Al₀.₆Ga₀.₄O₁.₅ and SiGe₃(001), with two interfaces", "formula": "Al36Ga24Ge64O106Si24", "method": "A stack is periodic, with two abrupt interfaces on SiGe₃(001), and has no native oxide, interlayer, hydrogen or fixed charge. The insulator has just enough extra anions to take the electrons of the faces' cut bonds. The channel is an unstrained, ordered cell of eight atoms, and not a random alloy. The insulator was melted and quenched between the faces by the learned potential PET-MAD, with every mass set to 25 u, under restraints that keep the channel whole, its back bonds free of anions, the anions apart and the film unpolarised. Then r²SCAN relaxed it for up to about eight steps at one k-point, with the channel's inner planes held, and lined up the two sides by the potentials at their atoms. The insulator's edges are medians over 6 cells of the glass alone, which PET-MAD quenched and r²SCAN relaxed. They are from PBE0 with 1/ε∞ of exact exchange, in one snapshot of PET-MAD's zero-point and 300 K vibrations. The channel's edges are HSE06's at r²SCAN's lattice, with the valence edge raised as spin–orbit coupling raises r²SCAN's. The code is our DFT code, but for the channel's lattice and spin–orbit shift and the glass's ε∞, which are VASP's.", "check_against_measurements": {"summary": "This method failed its check, against internal photoemission from one group on 12 channels and photoemission from seven groups on silicon. Between channels, a change in the insulator's conduction edge over the channel's valence edge was 0.68 eV off (root mean square), where 0.5 was allowed and predicting no change gives 0.70. A change of insulator was 0.69 eV off for electrons, against 0.64, and 0.87 for holes, against 0.92. Without silica, both were about twice as far off as predicting no change. Against internal photoemission, the conduction edges of insulators other than silica lay 0.5 eV too low on silicon, on average, and 0.5 eV too high on germanium. Barriers for holes were 0.7 eV too high on average, and Al₂O₃'s and HfO₂'s on silicon 0.9 to 2.3 eV too high. Nine of the alloy channels weren't compared, SiGe among them. The channel's gap, which the barrier for electrons subtracts, is unchecked, as are the density, the permittivity and the bonds.", "properties": {}}, "caveats": ["The potential feels no long-range field, and it sets where the ions near the interface end up, and so the interface's dipole. Melting eight pairs again in r²SCAN moved their mean barriers by up to 0.7 eV, and the standard errors leave that out.", "A stack has a gap if r²SCAN gives it over 0.3 eV at its one k-point. The others are averaged in, and the mean is unsound if they are the majority.", "By our own rule, a cell is partly crystallised if its cations' strongest Bragg peak is over half a perfect crystal's. Glassy ones have 0.15 to 0.4 of it, and some lie between.", "The hybrid's gaps of these glasses can miss those of real films by about 2 eV either way. Silica's is 9.9 eV against a measured 8.9 (Afanas'ev and Stesmans, 2000)."], "this_stack": {"electron_barrier_ev": 1.017, "hole_barrier_ev": 4.25, "r2scan_gap_at_one_k_point_ev": 1.139}, "mean_of_all_stacks": {"electron_barrier_ev": 1.166, "hole_barrier_ev": 4.102, "percent_with_a_gap": 90.0}, "partly_crystallised": false, "strongest_bragg_peak_of_the_cations": 0.15, "mean_atom_of_the_channel_faces": {"bonds_to_insulator_anions": 2.062, "bonds_to_insulator_cations": 0.0, "bonds_along_the_face": 0.0, "share_with_under_four_bonds": 0.0}, "largest_force_left_ev_angstrom": 0.142, "quench_ps": 14.1, "structure_from_learned_potential": {"lattice_angstrom": [[11.229, 0.0, 0.0], [0.0, 11.229, 0.0], [0.0, 0.0, 31.741]], "sites_fractional": [["Ge", 0.9881, 0.9879, 0.433], ["Ge", 0.2862, 0.2736, 0.4444], ["Ge", 0.0221, 0.4731, 0.4453], ["Ge", 0.2309, 0.7688, 0.4441], ["Ge", 0.5338, 0.0099, 0.4406], ["Ge", 0.743, 0.2289, 0.4397], ["Ge", 0.4973, 0.4924, 0.4463], ["Ge", 0.7806, 0.7787, 0.4397], ["Ge", 0.3793, 0.1158, 0.4006], ["Ge", 0.3733, 0.6322, 0.4038], ["Ge", 0.8744, 0.1252, 0.3913], ["Ge", 0.8836, 0.6148, 0.4032], ["Si", 0.1508, 0.3798, 0.3959], ["Si", 0.1283, 0.8801, 0.392], ["Si", 0.6345, 0.3834, 0.4005], ["Si", 0.6385, 0.8768, 0.3943], ["Si", 0.2524, 0.0046, 0.3535], ["Si", 0.2607, 0.5097, 0.354], ["Si", 0.7502, 0.001, 0.3507], ["Si", 0.7543, 0.5015, 0.3559], ["Ge", 0.0098, 0.2579, 0.3545], ["Ge", 0.001, 0.7458, 0.3548], ["Ge", 0.5039, 0.2533, 0.357], ["Ge", 0.5011, 0.7514, 0.3563], ["Ge", 0.1264, 0.1236, 0.3096], ["Ge", 0.3736, 0.3764, 0.3096], ["Ge", 0.1264, 0.6236, 0.3096], ["Ge", 0.3736, 0.8764, 0.3096], ["Ge", 0.6264, 0.1236, 0.3096], ["Ge", 0.8736, 0.3764, 0.3096], ["Ge", 0.6264, 0.6236, 0.3096], ["Ge", 0.8736, 0.8764, 0.3096], ["Ge", 0.0014, 0.9986, 0.2643], ["Ge", 0.2486, 0.2514, 0.2643], ["Ge", 0.0014, 0.4986, 0.2643], ["Ge", 0.2486, 0.7514, 0.2643], ["Ge", 0.5014, 0.9986, 0.2643], ["Ge", 0.7486, 0.2514, 0.2643], ["Ge", 0.5014, 0.4986, 0.2643], ["Ge", 0.7486, 0.7514, 0.2643], ["Ge", 0.3736, 0.1236, 0.2201], ["Ge", 0.3736, 0.6236, 0.2201], ["Ge", 0.8736, 0.1236, 0.2201], ["Ge", 0.8736, 0.6236, 0.2201], ["Si", 0.1264, 0.3764, 0.2201], ["Si", 0.1264, 0.8764, 0.2201], ["Si", 0.6264, 0.3764, 0.2201], ["Si", 0.6264, 0.8764, 0.2201], ["Si", 0.2486, 0.9986, 0.1769], ["Si", 0.2486, 0.4986, 0.1769], ["Si", 0.7486, 0.9986, 0.1769], ["Si", 0.7486, 0.4986, 0.1769], ["Ge", 0.0014, 0.2514, 0.1769], ["Ge", 0.0014, 0.7514, 0.1769], ["Ge", 0.5014, 0.2514, 0.1769], ["Ge", 0.5014, 0.7514, 0.1769], ["Ge", 0.1264, 0.1236, 0.1327], ["Ge", 0.3736, 0.3764, 0.1327], ["Ge", 0.1264, 0.6236, 0.1327], ["Ge", 0.3736, 0.8764, 0.1327], ["Ge", 0.6264, 0.1236, 0.1327], ["Ge", 0.8736, 0.3764, 0.1327], ["Ge", 0.6264, 0.6236, 0.1327], ["Ge", 0.8736, 0.8764, 0.1327], ["Ge", 0.0038, 0.9976, 0.0874], ["Ge", 0.2443, 0.2529, 0.086], ["Ge", 0.9999, 0.5009, 0.0831], ["Ge", 0.2491, 0.7459, 0.0851], ["Ge", 0.5069, 0.9964, 0.0869], ["Ge", 0.7504, 0.2464, 0.0856], ["Ge", 0.5032, 0.4971, 0.0872], ["Ge", 0.7473, 0.747, 0.0849], ["Ge", 0.3645, 0.1106, 0.046], ["Ge", 0.3735, 0.6104, 0.0405], ["Ge", 0.8758, 0.1089, 0.0403], ["Ge", 0.8502, 0.6062, 0.0368], ["Si", 0.1342, 0.3813, 0.0368], ["Si", 0.1234, 0.8766, 0.0427], ["Si", 0.634, 0.3825, 0.0433], ["Si", 0.6294, 0.8755, 0.0392], ["Si", 0.2691, 0.9712, 0.9992], ["Si", 0.289, 0.4693, 0.9891], ["Si", 0.777, 0.9677, 0.9938], ["Si", 0.76, 0.4508, 0.9806], ["Ge", 0.9816, 0.264, 0.9987], ["Ge", 0.9817, 0.753, 0.0045], ["Ge", 0.4889, 0.2536, 0.0098], ["Ge", 0.4808, 0.7605, 0.9997], ["O", 0.1058, 0.6921, 0.4662], ["Al", 0.431, 0.2994, 0.7811], ["O", 0.9452, 0.753, 0.8971], ["O", 0.0061, 0.2758, 0.9413], ["Al", 0.2207, 0.8297, 0.8522], ["O", 0.5279, 0.3706, 0.8154], ["Al", 0.7638, 0.288, 0.5403], ["O", 0.7475, 0.0247, 0.9475], ["O", 0.427, 0.5326, 0.5714], ["Ga", 0.3551, 0.1187, 0.8312], ["O", 0.1607, 0.9157, 0.6059], ["O", 0.9383, 0.9216, 0.6943], ["Ga", 0.0418, 0.3576, 0.7507], ["Ga", 0.1707, 0.2293, 0.6575], ["O", 0.5491, 0.6079, 0.8008], ["O", 0.4382, 0.4864, 0.6527], ["O", 0.2492, 0.5239, 0.9449], ["O", 0.7294, 0.1732, 0.5802], ["Al", 0.5153, 0.5049, 0.8475], ["Al", 0.9159, 0.681, 0.6602], ["O", 0.4338, 0.2766, 0.585], ["Al", 0.0261, 0.1876, 0.5922], ["Al", 0.9632, 0.4042, 0.9112], ["Al", 0.781, 0.0224, 0.5927], ["Al", 0.3872, 0.9188, 0.519], ["Al", 0.1557, 0.0991, 0.7287], ["Ga", 0.4831, 0.804, 0.9035], ["Al", 0.3609, 0.4097, 0.6049], ["O", 0.7034, 0.9673, 0.7817], ["O", 0.5114, 0.9639, 0.4914], ["O", 0.7521, 0.2188, 0.8114], ["Ga", 0.6894, 0.9381, 0.8397], ["Al", 0.0799, 0.0181, 0.8193], ["Ga", 0.5867, 0.5047, 0.5462], ["O", 0.6841, 0.8564, 0.7129], ["O", 0.9258, 0.5432, 0.6288], ["Al", 0.7786, 0.2038, 0.7572], ["Ga", 0.5965, 0.2807, 0.5967], ["O", 0.843, 0.4797, 0.9361], ["O", 0.7728, 0.0899, 0.7181], ["Al", 0.9116, 0.2584, 0.8265], ["O", 0.708, 0.618, 0.565], ["O", 0.9245, 0.6583, 0.546], ["O", 0.7722, 0.7154, 0.6469], ["O", 0.3952, 0.3773, 0.4604], ["O", 0.5278, 0.0355, 0.7106], ["O", 0.5168, 0.7111, 0.9489], ["O", 0.3323, 0.0475, 0.549], ["Ga", 0.6503, 0.0929, 0.677], ["O", 0.8889, 0.8846, 0.4565], ["Al", 0.583, 0.9317, 0.7487], ["O", 0.2952, 0.7704, 0.8065], ["Al", 0.6663, 0.8186, 0.6591], ["O", 0.334, 0.8809, 0.888], ["Al", 0.3159, 0.4505, 0.6905], ["O", 0.4944, 0.1561, 0.7984], ["O", 0.2399, 0.4821, 0.8429], ["O", 0.157, 0.7849, 0.733], ["O", 0.7189, 0.7357, 0.4866], ["O", 0.2926, 0.6984, 0.628], ["O", 0.8666, 0.3432, 0.8725], ["O", 0.6148, 0.1434, 0.448], ["O", 0.9218, 0.4094, 0.7059], ["Ga", 0.5072, 0.3428, 0.9265], ["O", 0.958, 0.6579, 0.7146], ["O", 0.635, 0.4443, 0.6059], ["Al", 0.0043, 0.4352, 0.6589], ["O", 0.1903, 0.6957, 0.8829], ["O", 0.3156, 0.6023, 0.7107], ["Ga", 0.4634, 0.7436, 0.817], ["Al", 0.3853, 0.9941, 0.6908], ["O", 0.6588, 0.4961, 0.6915], ["Al", 0.8916, 0.6743, 0.7691], ["O", 0.3541, 0.857, 0.9916], ["O", 0.6288, 0.2924, 0.8869], ["O", 0.1808, 0.6835, 0.5605], ["O", 0.5386, 0.7158, 0.6533], ["O", 0.8554, 0.4015, 0.5567], ["Al", 0.3848, 0.7006, 0.673], ["O", 0.2909, 0.0213, 0.7351], ["O", 0.0825, 0.4859, 0.5012], ["O", 0.0663, 0.8714, 0.8374], ["O", 0.3725, 0.8389, 0.6974], ["O", 0.2313, 0.2572, 0.4993], ["Al", 0.7318, 0.4131, 0.8957], ["O", 0.0407, 0.5193, 0.888], ["O", 0.1159, 0.5032, 0.7632], ["Ga", 0.7759, 0.7553, 0.5391], ["Ga", 0.5961, 0.5618, 0.6429], ["O", 0.256, 0.0428, 0.9555], ["Al", 0.7023, 0.5975, 0.8124], ["O", 0.7845, 0.8996, 0.5616], ["O", 0.6447, 0.4335, 0.9474], ["O", 0.6189, 0.3409, 0.5367], ["O", 0.0292, 0.2968, 0.6332], ["O", 0.1803, 0.2456, 0.8853], ["O", 0.7922, 0.5437, 0.7681], ["O", 0.5706, 0.8291, 0.8534], ["Al", 0.778, 0.4492, 0.7245], ["Ga", 0.6081, 0.0815, 0.9216], ["O", 0.5049, 0.9586, 0.9327], ["O", 0.9993, 0.6597, 0.8108], ["O", 0.4218, 0.3584, 0.7278], ["O", 0.9043, 0.8383, 0.7654], ["O", 0.8087, 0.2099, 0.4942], ["O", 0.3946, 0.3655, 0.9791], ["Ga", 0.1397, 0.616, 0.7214], ["O", 0.9379, 0.0598, 0.6072], ["Ga", 0.0703, 0.6485, 0.5199], ["Al", 0.0316, 0.8745, 0.7369], ["Al", 0.0629, 0.6603, 0.9131], ["O", 0.4711, 0.8551, 0.772], ["O", 0.051, 0.3588, 0.8181], ["Ga", 0.0881, 0.5312, 0.8256], ["O", 0.5387, 0.2012, 0.9573], ["O", 0.0634, 0.0159, 0.7625], ["O", 0.6928, 0.3166, 0.7342], ["O", 0.8739, 0.8634, 0.9756], ["Al", 0.2734, 0.0204, 0.6006], ["O", 0.434, 0.6492, 0.868], ["O", 0.0266, 0.7727, 0.6382], ["Ga", 0.3063, 0.8498, 0.7545], ["O", 0.6906, 0.974, 0.6381], ["O", 0.121, 0.0724, 0.6743], ["Ga", 0.0628, 0.1514, 0.9029], ["O", 0.5975, 0.2373, 0.6565], ["O", 0.2912, 0.3344, 0.652], ["O", 0.0227, 0.014, 0.9259], ["O", 0.6763, 0.5182, 0.8595], ["O", 0.0661, 0.6802, 0.9668], ["Al", 0.1982, 0.3295, 0.8412], ["O", 0.926, 0.2482, 0.7677], ["O", 0.8405, 0.3405, 0.9985], ["O", 0.2353, 0.3787, 0.569], ["O", 0.2852, 0.8633, 0.4824], ["O", 0.9705, 0.3259, 0.4554], ["O", 0.2908, 0.2599, 0.8037], ["Ga", 0.9048, 0.9106, 0.9159], ["O", 0.4141, 0.8166, 0.5585], ["Al", 0.1357, 0.3608, 0.5284], ["O", 0.1413, 0.4959, 0.6778], ["Al", 0.9681, 0.2055, 0.4899], ["Al", 0.8483, 0.5423, 0.5772], ["O", 0.1493, 0.2556, 0.7212], ["O", 0.8379, 0.9156, 0.8614], ["O", 0.43, 0.439, 0.8902], ["Al", 0.1576, 0.7597, 0.6091], ["O", 0.0374, 0.0763, 0.4749], ["O", 0.9958, 0.1308, 0.8441], ["Ga", 0.3098, 0.2142, 0.5527], ["Ga", 0.3538, 0.6769, 0.5712], ["Al", 0.9246, 0.7848, 0.8421], ["O", 0.2357, 0.0103, 0.826], ["O", 0.3691, 0.0439, 0.6412], ["Ga", 0.5642, 0.3558, 0.6971], ["Al", 0.8096, 0.9359, 0.7345], ["O", 0.4049, 0.1343, 0.8847], ["O", 0.0252, 0.2464, 0.5405], ["O", 0.7911, 0.7215, 0.8156], ["Ga", 0.0262, 0.9545, 0.6442], ["O", 0.6383, 0.0772, 0.8645], ["Ga", 0.303, 0.5629, 0.8909], ["Al", 0.3626, 0.0146, 0.9164], ["O", 0.1839, 0.1559, 0.5974], ["O", 0.5461, 0.5552, 0.4926], ["Al", 0.6087, 0.2197, 0.8368]]}, "structure_after_r2scan": {"lattice_angstrom": [[11.229, 0.0, 0.0], [0.0, 11.229, 0.0], [0.0, 0.0, 31.741]], "sites_fractional": [["Ge", 0.9809, 0.984, 0.4361], ["Ge", 0.282, 0.2775, 0.4444], ["Ge", 0.0176, 0.4746, 0.4453], ["Ge", 0.2251, 0.7677, 0.4441], ["Ge", 0.5266, 0.0102, 0.4419], ["Ge", 0.7305, 0.2252, 0.4395], ["Ge", 0.4915, 0.4923, 0.448], ["Ge", 0.7746, 0.7756, 0.4417], ["Ge", 0.3738, 0.1167, 0.4018], ["Ge", 0.3708, 0.6318, 0.405], ["Ge", 0.8706, 0.1233, 0.3932], ["Ge", 0.8782, 0.6147, 0.4041], ["Si", 0.1481, 0.3833, 0.3965], ["Si", 0.1239, 0.8826, 0.3935], ["Si", 0.6294, 0.3849, 0.4017], ["Si", 0.6353, 0.8779, 0.3964], ["Si", 0.2503, 0.0035, 0.3535], ["Si", 0.26, 0.5095, 0.3538], ["Si", 0.7483, 0.9992, 0.3512], ["Si", 0.7518, 0.4997, 0.3559], ["Ge", 0.0077, 0.2568, 0.3551], ["Ge", 0.9993, 0.7454, 0.3554], ["Ge", 0.5018, 0.2527, 0.3574], ["Ge", 0.5006, 0.7515, 0.3565], ["Ge", 0.1264, 0.1236, 0.3096], ["Ge", 0.3736, 0.3764, 0.3096], ["Ge", 0.1264, 0.6236, 0.3096], ["Ge", 0.3736, 0.8764, 0.3096], ["Ge", 0.6264, 0.1236, 0.3096], ["Ge", 0.8736, 0.3764, 0.3096], ["Ge", 0.6264, 0.6236, 0.3096], ["Ge", 0.8736, 0.8764, 0.3096], ["Ge", 0.0014, 0.9986, 0.2643], ["Ge", 0.2486, 0.2514, 0.2643], ["Ge", 0.0014, 0.4986, 0.2643], ["Ge", 0.2486, 0.7514, 0.2643], ["Ge", 0.5014, 0.9986, 0.2643], ["Ge", 0.7486, 0.2514, 0.2643], ["Ge", 0.5014, 0.4986, 0.2643], ["Ge", 0.7486, 0.7514, 0.2643], ["Ge", 0.3736, 0.1236, 0.2201], ["Ge", 0.3736, 0.6236, 0.2201], ["Ge", 0.8736, 0.1236, 0.2201], ["Ge", 0.8736, 0.6236, 0.2201], ["Si", 0.1264, 0.3764, 0.2201], ["Si", 0.1264, 0.8764, 0.2201], ["Si", 0.6264, 0.3764, 0.2201], ["Si", 0.6264, 0.8764, 0.2201], ["Si", 0.2486, 0.9986, 0.1769], ["Si", 0.2486, 0.4986, 0.1769], ["Si", 0.7486, 0.9986, 0.1769], ["Si", 0.7486, 0.4986, 0.1769], ["Ge", 0.0014, 0.2514, 0.1769], ["Ge", 0.0014, 0.7514, 0.1769], ["Ge", 0.5014, 0.2514, 0.1769], ["Ge", 0.5014, 0.7514, 0.1769], ["Ge", 0.1264, 0.1236, 0.1327], ["Ge", 0.3736, 0.3764, 0.1327], ["Ge", 0.1264, 0.6236, 0.1327], ["Ge", 0.3736, 0.8764, 0.1327], ["Ge", 0.6264, 0.1236, 0.1327], ["Ge", 0.8736, 0.3764, 0.1327], ["Ge", 0.6264, 0.6236, 0.1327], ["Ge", 0.8736, 0.8764, 0.1327], ["Ge", 0.0012, 0.9996, 0.0881], ["Ge", 0.2422, 0.2546, 0.0866], ["Ge", 0.9969, 0.5028, 0.0834], ["Ge", 0.2471, 0.7479, 0.0858], ["Ge", 0.5041, 0.9986, 0.0876], ["Ge", 0.7489, 0.2485, 0.0861], ["Ge", 0.5001, 0.499, 0.0877], ["Ge", 0.746, 0.7474, 0.0855], ["Ge", 0.3607, 0.1121, 0.0465], ["Ge", 0.3702, 0.613, 0.0409], ["Ge", 0.8718, 0.1113, 0.0407], ["Ge", 0.8475, 0.6089, 0.0364], ["Si", 0.1293, 0.3822, 0.0369], ["Si", 0.1206, 0.8787, 0.0438], ["Si", 0.628, 0.3817, 0.0438], ["Si", 0.6251, 0.8759, 0.0406], ["Si", 0.2648, 0.973, 0.0008], ["Si", 0.2817, 0.4725, 0.9911], ["Si", 0.7711, 0.9689, 0.9961], ["Si", 0.749, 0.454, 0.9836], ["Ge", 0.9738, 0.268, 0.9995], ["Ge", 0.9793, 0.7566, 0.0064], ["Ge", 0.4828, 0.2552, 0.0109], ["Ge", 0.4772, 0.7634, 0.0008], ["O", 0.0978, 0.6899, 0.465], ["Al", 0.4188, 0.3047, 0.7807], ["O", 0.93, 0.7583, 0.8988], ["O", 0.9962, 0.2813, 0.9416], ["Al", 0.2056, 0.8353, 0.8527], ["O", 0.51, 0.376, 0.8171], ["Al", 0.752, 0.2926, 0.5401], ["O", 0.7374, 0.0217, 0.9491], ["O", 0.4058, 0.5363, 0.5726], ["Ga", 0.3396, 0.1232, 0.8308], ["O", 0.1463, 0.9197, 0.608], ["O", 0.9198, 0.9284, 0.6949], ["Ga", 0.0246, 0.3644, 0.7509], ["Ga", 0.1533, 0.2294, 0.6576], ["O", 0.5334, 0.6143, 0.8019], ["O", 0.4205, 0.4839, 0.6561], ["O", 0.2415, 0.5276, 0.9468], ["O", 0.7172, 0.1784, 0.5806], ["Al", 0.5007, 0.5104, 0.8487], ["Al", 0.9011, 0.6871, 0.6619], ["O", 0.4196, 0.2802, 0.5865], ["Al", 0.0116, 0.1926, 0.5926], ["Al", 0.949, 0.4094, 0.9123], ["Al", 0.7662, 0.0298, 0.5946], ["Al", 0.3717, 0.9211, 0.5201], ["Al", 0.1397, 0.1032, 0.73], ["Ga", 0.4695, 0.8085, 0.9046], ["Al", 0.3452, 0.4119, 0.607], ["O", 0.6877, 0.9742, 0.7831], ["O", 0.4967, 0.9586, 0.492], ["O", 0.7334, 0.2289, 0.8119], ["Ga", 0.6746, 0.9451, 0.8409], ["Al", 0.0627, 0.0223, 0.82], ["Ga", 0.5656, 0.5055, 0.5486], ["O", 0.6663, 0.8662, 0.7142], ["O", 0.909, 0.55, 0.6299], ["Al", 0.7564, 0.2198, 0.7572], ["Ga", 0.5831, 0.2854, 0.5967], ["O", 0.8313, 0.4838, 0.9382], ["O", 0.7527, 0.1005, 0.7198], ["Al", 0.8937, 0.265, 0.827], ["O", 0.6982, 0.6251, 0.572], ["O", 0.9141, 0.664, 0.5461], ["O", 0.7533, 0.7216, 0.6499], ["O", 0.3953, 0.3725, 0.4632], ["O", 0.5096, 0.0428, 0.7113], ["O", 0.5099, 0.7163, 0.9493], ["O", 0.3191, 0.0537, 0.5492], ["Ga", 0.6307, 0.1076, 0.6787], ["O", 0.8858, 0.8766, 0.4601], ["Al", 0.566, 0.9424, 0.7502], ["O", 0.2796, 0.7742, 0.807], ["Al", 0.6473, 0.8327, 0.6604], ["O", 0.3199, 0.8845, 0.8886], ["Al", 0.2968, 0.4525, 0.6921], ["O", 0.4812, 0.1614, 0.7991], ["O", 0.2251, 0.4859, 0.8442], ["O", 0.1409, 0.7906, 0.7335], ["O", 0.7097, 0.7351, 0.4893], ["O", 0.2759, 0.7012, 0.6301], ["O", 0.8519, 0.3495, 0.8735], ["O", 0.607, 0.1414, 0.4548], ["O", 0.906, 0.4183, 0.7064], ["Ga", 0.497, 0.3502, 0.9283], ["O", 0.9423, 0.6679, 0.716], ["O", 0.6072, 0.4532, 0.6067], ["Al", 0.989, 0.4397, 0.6595], ["O", 0.1757, 0.7003, 0.8834], ["O", 0.3004, 0.606, 0.7119], ["Ga", 0.4484, 0.7504, 0.8182], ["Al", 0.3696, 0.9942, 0.6909], ["O", 0.6538, 0.5118, 0.6875], ["Al", 0.8751, 0.6816, 0.7703], ["O", 0.3491, 0.8583, 0.9937], ["O", 0.6152, 0.3012, 0.888], ["O", 0.1639, 0.6866, 0.5621], ["O", 0.5275, 0.7237, 0.6513], ["O", 0.8412, 0.4059, 0.5585], ["Al", 0.3765, 0.6984, 0.6731], ["O", 0.2735, 0.0216, 0.7349], ["O", 0.0697, 0.4906, 0.5027], ["O", 0.0503, 0.876, 0.8386], ["O", 0.3643, 0.838, 0.6987], ["O", 0.2211, 0.2607, 0.4993], ["Al", 0.7184, 0.4211, 0.8975], ["O", 0.0264, 0.5247, 0.889], ["O", 0.0995, 0.5096, 0.764], ["Ga", 0.7676, 0.7616, 0.5407], ["Ga", 0.6318, 0.5939, 0.6364], ["O", 0.2481, 0.0439, 0.9569], ["Al", 0.6865, 0.604, 0.8131], ["O", 0.7703, 0.9001, 0.5672], ["O", 0.6336, 0.439, 0.9495], ["O", 0.6065, 0.3444, 0.5381], ["O", 0.0122, 0.3011, 0.6341], ["O", 0.1676, 0.2449, 0.884], ["O", 0.7747, 0.5527, 0.7681], ["O", 0.556, 0.8359, 0.8544], ["Al", 0.7606, 0.4586, 0.7238], ["Ga", 0.5982, 0.0837, 0.9236], ["O", 0.4916, 0.9635, 0.9334], ["O", 0.9828, 0.6645, 0.812], ["O", 0.4062, 0.3662, 0.7285], ["O", 0.8867, 0.8456, 0.7663], ["O", 0.8004, 0.2188, 0.494], ["O", 0.3875, 0.3686, 0.9811], ["Ga", 0.1273, 0.6218, 0.7224], ["O", 0.9225, 0.0661, 0.6085], ["Ga", 0.0608, 0.654, 0.519], ["Al", 0.0135, 0.8784, 0.7369], ["Al", 0.0487, 0.6659, 0.9137], ["O", 0.4554, 0.8651, 0.7742], ["O", 0.0357, 0.3642, 0.8191], ["Ga", 0.0732, 0.5366, 0.8266], ["O", 0.5305, 0.2053, 0.9581], ["O", 0.0467, 0.0194, 0.7634], ["O", 0.6709, 0.3309, 0.733], ["O", 0.869, 0.867, 0.9783], ["Al", 0.2598, 0.0231, 0.6003], ["O", 0.4189, 0.6553, 0.869], ["O", 0.0087, 0.7778, 0.6388], ["Ga", 0.2922, 0.8523, 0.7546], ["O", 0.6735, 0.9859, 0.6402], ["O", 0.1034, 0.0757, 0.676], ["Ga", 0.047, 0.1564, 0.9026], ["O", 0.5831, 0.25, 0.6563], ["O", 0.2703, 0.3365, 0.6532], ["O", 0.0076, 0.02, 0.9264], ["O", 0.6619, 0.525, 0.8604], ["O", 0.0586, 0.6842, 0.9672], ["Al", 0.1833, 0.3334, 0.8409], ["O", 0.9051, 0.2605, 0.7685], ["O", 0.832, 0.3408, 0.9989], ["O", 0.2205, 0.3778, 0.5698], ["O", 0.2692, 0.8556, 0.4862], ["O", 0.9785, 0.3238, 0.457], ["O", 0.2772, 0.2644, 0.8035], ["Ga", 0.8889, 0.9161, 0.9176], ["O", 0.3914, 0.8266, 0.563], ["Al", 0.1233, 0.3625, 0.5278], ["O", 0.1247, 0.5018, 0.6789], ["Al", 0.9589, 0.2046, 0.4903], ["Al", 0.8433, 0.5478, 0.5764], ["O", 0.1304, 0.2592, 0.7227], ["O", 0.8221, 0.9202, 0.8631], ["O", 0.4181, 0.4465, 0.8923], ["Al", 0.1419, 0.7638, 0.6104], ["O", 0.024, 0.0703, 0.4796], ["O", 0.9779, 0.136, 0.8441], ["Ga", 0.2987, 0.2202, 0.5523], ["Ga", 0.3371, 0.682, 0.5731], ["Al", 0.9089, 0.7898, 0.8438], ["O", 0.2189, 0.0143, 0.8273], ["O", 0.3536, 0.0457, 0.6416], ["Ga", 0.5392, 0.3855, 0.6904], ["Al", 0.7924, 0.9458, 0.7359], ["O", 0.3916, 0.1379, 0.8841], ["O", 0.012, 0.2497, 0.5411], ["O", 0.776, 0.7272, 0.8173], ["Ga", 0.0109, 0.9605, 0.6449], ["O", 0.6271, 0.0845, 0.8666], ["Ga", 0.289, 0.5672, 0.8922], ["Al", 0.3502, 0.0193, 0.9162], ["O", 0.1672, 0.1569, 0.5991], ["O", 0.5328, 0.5587, 0.4955], ["Al", 0.5919, 0.2263, 0.8385]]}, "definitions": "The barrier for holes is the channel's valence edge less the insulator's, and that for electrons is the insulator's conduction edge less the channel's. By our own rule, the glass's valence edge passes over one filled level for every 20 anions, which in oxides usually puts it 0.2 to 0.7 eV under the highest, and with nitrogen can put it further. Its conduction edge passes over up to as many empty levels that are spread over fewer than ten atoms.", "run_times": ["r²SCAN and HSE06 on the channel's crystal in our DFT code (8 atoms): 227 s on 16 vCPUs (AMD EPYC).", "melt, quench and vibrations of the glass with PET-MAD, 6 runs (125 atoms): 2,132 to 4,314 s each on 4 vCPUs (AMD EPYC).", "r²SCAN relaxation of the glass in our DFT code, 6 runs (125 atoms): 94 to 353 s each on 16 vCPUs (AMD EPYC, Intel Xeon).", "levels of the glass in our DFT code, once with HSE06 and twice with dielectric-dependent PBE0, 6 runs (125 atoms): 272 to 484 s each on 16 vCPUs (AMD EPYC, Intel Xeon).", "melt and quench of the insulator on the channel with PET-MAD, 10 runs (254 atoms): 808 to 1,592 s each on 16 vCPUs (AMD EPYC, Intel Xeon).", "r²SCAN relaxation of the stack in our DFT code, 10 runs (254 atoms): 238 to 955 s each on 16 vCPUs (AMD EPYC, Intel Xeon)."]}